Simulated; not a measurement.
{"formula": "Rb6O(PO4)Cl", "space_group": "F-43m", "property": "relaxed structure and formation energy", "method": {"name": "r²SCAN", "program": "dft", "known_error": "On oxides and halides in our tests, it missed measured formation enthalpies by 0.07 eV per atom and volumes by 1% on average. Its competing phases and elements may have used any of our builds. Put on one zero, their energies agreed within 0.13 meV per atom in nine of ten, but about one magnetic run in fifty ended in another state."}, "notes": ["A learned potential took the relaxation's first steps, and DFT finished it. No distortion of lower symmetry was looked for, except any that an order of spins or orbitals brings, so the crystal may be unstable against one.", "The hull is built from a list of measured and predicted phases of these elements, in the same method. Most of those were relaxed by a learned potential and then loosely by DFT, which in a few left the potential's cell as it was.", "A label such as O1 counts that element's sites, in the structure's order.", "The formation energy is relative to bcc Rb, black P (measured enthalpies usually start from red P or else from white P, which lies higher), O₂ molecules and Cl₂ molecules.", "Our list of phases has no other structure of this formula, so none was compared.", "The gap in r²SCAN is typically 20 to 30% too narrow, by our tests."], "structure": {"cell": {"a": 10.954}, "sites": [["Rb", "24f", 0.2417, 0, 0], ["P", "4c", 0.25, 0.25, 0.25], ["O", "4a", 0, 0, 0], ["O", "16e", 0.3319, 0.3319, 0.3319], ["Cl", "4d", 0.75, 0.75, 0.75]], "relaxed_in": "r²SCAN", "before_relaxation": {"source": "a calculated one from the Open Quantum Materials Database", "space_group": "F-43m", "cell": {"a": 10.887}, "sites": [["Rb", "24f", 0.2429, 0, 0], ["P", "4c", 0.25, 0.25, 0.25], ["O", "4a", 0, 0, 0], ["O", "16e", 0.333, 0.333, 0.333], ["Cl", "4d", 0.75, 0.75, 0.75]]}}, "values": {"formation_energy_eV_per_atom": -1.976, "energy_above_hull_meV_per_atom": 65, "cohesive_energy_eV_per_atom": 3.77, "band_gap_eV": 2.17, "gap_is_direct": false, "least_direct_gap_eV": 2.25, "density_g_per_cm3": 3.33, "volume_Å3_per_atom": 25.28, "magnetic_order": "none", "dimensions_of_bonding": 3, "is_polar": false, "nearest_neighbours_Å": {"P–O": 1.55, "Rb–O": 2.65, "Rb–Cl": 3.87}, "neighbours": {"Rb": "3 O (1 at 2.65 and 2 at 2.78 Å), 4 Rb at 3.74 Å and 2 Cl at 3.87 Å", "P": "4 O at 1.55 Å", "O1": "6 Rb at 2.65 Å", "O2": "1 P at 1.55 Å and 3 Rb at 2.78 Å", "Cl": "12 Rb at 3.87 Å"}, "shortest_distances_of_other_pairs_Å": {"Rb–P": 3.87}, "lowest_mixture_of_other_formulas": [{"formula": "Rb3PO4", "space_group": "Pnma", "share_of_atoms": 0.615, "formation_energy_eV_per_atom": -2.357, "structure_is_from": "the Materials Project"}, {"formula": "Rb3OCl", "space_group": "Pnma", "share_of_atoms": 0.385, "formation_energy_eV_per_atom": -1.538, "structure_is_from": "the Materials Project"}], "energy_above_that_mixture_meV_per_atom": 65}, "notes_on_the_results": {"notes": ["No moments survive from a start with parallel spins.", "The band gap is indirect, from L to Γ. The least direct gap lies at Γ."]}, "run_times": {"relaxation_and_ground_state": ["The learned potential PET-MAD, first guess at the structure, which DFT may not use (13 atoms): 18 s on 4 vCPUs (AMD EPYC).", "r²SCAN single point (13 atoms, 3×3×3 k-mesh, spin-polarised): 18 s on 4 vCPUs (Intel Xeon).", "r²SCAN relaxation, 2 runs (13 atoms): 14 s (3×3×3 k-mesh, 4 steps) and 19 s (5×5×5 k-mesh, 2 steps) on 4 vCPUs (Intel Xeon).", "r²SCAN single point with band energies, 2 runs (13 atoms, 3×3×3 k-mesh): 18 s (bands at 17 k-points) and 25 s (bands at 21 k-points) on 4 vCPUs (Intel Xeon).", "Together these used 7.5 vCPU-minutes."]}}